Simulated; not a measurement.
{"formula": "La2PdO2", "space_group": "I4/mmm", "property": "relaxed structure and formation energy", "method": {"name": "r²SCAN", "program": "dft", "known_error": "On oxides and halides in our tests, it missed measured formation enthalpies by 0.07 eV per atom and volumes by 1% on average. Its competing phases and elements may have used any of our builds. Put on one zero, their energies agreed within 0.13 meV per atom in nine of ten, but about one magnetic run in fifty ended in another state."}, "notes": ["A learned potential took the relaxation's first steps, and DFT finished it. No distortion of lower symmetry was looked for, except any that an order of spins or orbitals brings, so the crystal may be unstable against one.", "The hull is built from a list of measured and predicted phases of these elements, in the same method. Most of those were relaxed by a learned potential and then loosely by DFT, which in a few left the potential's cell as it was.", "In our tests the cohesive energies of 22 transition metals missed by 0.4 eV per atom on average, and a compound carries its elements' errors in proportion.", "The formation energy is relative to double hcp La, fcc Pd (ferromagnetic in r²SCAN, unlike the real metal; the moments lower that metal by about 10 meV per Pd atom) and O₂ molecules.", "Our list of phases has no other structure of this formula, so none was compared."], "caution": "Some of these results are doubtful; see the notes after them.", "values": {"formation_energy_eV_per_atom": -2.657, "energy_above_hull_meV_per_atom": 89, "cohesive_energy_eV_per_atom": 6.19, "band_gap_eV": 0.51, "gap_is_direct": false, "least_direct_gap_eV": 0.57, "density_g_per_cm3": 6.69, "volume_Å3_per_atom": 20.66, "magnetic_order": "none", "dimensions_of_bonding": 3, "is_polar": false, "nearest_neighbours_Å": {"La–O": 2.36, "La–Pd": 3.45}, "neighbours": {"La": "4 O at 2.36 Å, 4 Pd at 3.45 Å and 9 La (4 at 3.78, 1 at 3.95 and 4 at 4.00 Å)", "Pd": "8 La at 3.45 Å", "O": "4 La at 2.36 Å"}, "shortest_distances_of_other_pairs_Å": {"Pd–Pd": 4.0}, "lowest_mixture_of_other_formulas": [{"formula": "La2O3", "space_group": "P-3m1", "share_of_atoms": 0.667, "formation_energy_eV_per_atom": -3.683, "structure_is_from": "the Materials Project"}, {"formula": "La3Pd5", "space_group": "Fdd2", "share_of_atoms": 0.267, "formation_energy_eV_per_atom": -0.879, "structure_is_by_analogy": true}, {"formula": "LaPd", "space_group": "Cmcm", "share_of_atoms": 0.067, "formation_energy_eV_per_atom": -0.844, "structure_is_from": "the Materials Project"}], "energy_above_that_mixture_meV_per_atom": 89}, "structure": {"cell": {"a": 4, "c": 12.913}, "sites": [["La", "4e", 0, 0, 0.3471], ["Pd", "2a", 0, 0, 0], ["O", "4d", 0, 0.5, 0.25]], "relaxed_in": "r²SCAN", "before_relaxation": {"source": "a calculated one from the Alexandria database", "space_group": "I4/mmm", "cell": {"a": 4.014, "c": 12.993}, "sites": [["La", "4e", 0, 0, 0.3464], ["Pd", "2a", 0, 0, 0], ["O", "4d", 0, 0.5, 0.25]]}}, "notes_on_the_results": {"notes": ["With a gap as narrow as this crystal's, r²SCAN can put the wrong valley lowest, as it does in Ge.", "Through its 4 O, La shares edges with 4 La, and corners with 4 La (La–O–La 116°). That count leaves out Pd.", "No moments survive from a start with parallel spins.", "The band gap is indirect, from the zone-boundary point k = (0.5, 0.5, 0.5) to the zone-boundary point k = (0.5, 0, 0.5). The least direct gap lies at the zone-boundary point k = (0.5, 0.5, 0). Here k is in the reciprocal axes of the conventional cell.", "In our tests on compounds of Rh, Ir, Pd, Pt or Au with oxygen or a halogen, so narrow a gap in r²SCAN was typically 45 to 65% narrower than HSE06's, which may itself be too wide."]}, "run_times": {"relaxation_and_ground_state": ["The learned potential PET-MAD, first guess at the structure, which DFT may not use (5 atoms): 16 s on 4 vCPUs (AMD EPYC).", "r²SCAN single point, 3 runs (5 atoms): from 5 s (100 k-points, spin-polarised) to 8 s (512 k-points) on 4 vCPUs (AMD EPYC), summing to 20 s.", "r²SCAN relaxation (5 atoms, 243 k-points, 6 steps): 12 s on 4 vCPUs (AMD EPYC).", "r²SCAN single point with band energies, 2 runs (5 atoms, 243 k-points): 8 s (bands at 30 k-points) and 12 s (bands at 128 k-points) on 4 vCPUs (AMD EPYC).", "Together these used 4.5 vCPU-minutes."]}}